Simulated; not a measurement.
{"formula": "K3ErSi3O8(OH)2", "space_group": "Pnma", "property": "point defect", "of": {"defect": "F on O's site", "site": ["O", "4c", 0.2962, 0.25, 0.8351]}, "method": {"name": "HSE06 supercell at one k-point, with the atoms held where r²SCAN left them after a search in PBEsol, and corrected for its size", "program": "VASP 6.6.1, with our DFT code for the band gap and the permittivities, and pydefect 0.10.1 for the correction"}, "notes": ["Only the nearest neighbours are listed, so longer bonds may be left out.", "The remaining notes are on the crystal's structure and ground state.", "Er is calculated as trivalent, with its 4f electrons held in the core, so their moment and levels are left out. Its PAW file is pslibrary's, regenerated with an added f projector that was set by agreement with VASP.", "The gap in r²SCAN is usually too narrow, but the 4f levels that are left out, above all Pr's and Tb's, can really lie inside a wide gap, and make the real one narrower still."], "caution": "Some of these results are doubtful; see the notes after them.", "values": {"host_band_gap_eV": 6.53, "stable_charges": null, "transition_levels": [{"charges": "+1/-1", "above_valence_band_eV": null, "below_conduction_band_eV": null}]}, "structure": {"cell": {"a": 13.141, "b": 13.466, "c": 5.846}, "sites": [["K", "4c", 0.1273, 0.25, 0.0815], ["K", "8d", 0.1379, 0.0151, 0.4135], ["Er", "4c", 0.4596, 0.25, 0.9135], ["H", "8d", 0.0713, 0.0619, 0.8859], ["Si", "4c", 0.2474, 0.25, 0.5853], ["Si", "8d", 0.0986, 0.6035, 0.9126], ["O", "4c", 0.1261, 0.25, 0.5756], ["O", "4c", 0.2962, 0.25, 0.8351], ["O", "8d", 0.0313, 0.6307, 0.1354], ["O", "8d", 0.0429, 0.6305, 0.6765], ["O", "8d", 0.1305, 0.0166, 0.9133], ["O", "8d", 0.2128, 0.6532, 0.9336]], "relaxed_in": "r²SCAN", "starting_structure": "a calculated one from the Materials Project"}, "ground_state": {"method": "r²SCAN", "program": "our DFT code", "energy_above_hull_meV_per_atom": 0, "magnetic_order_without_4f_moments": "none"}, "notes_on_the_results": {"notes": ["Charges from +1 to −1 were calculated, in a supercell of 152 atoms whose images lie 11.7 Å apart. There, at one mean-value k-point, away from Γ, VASP relaxed 13 defect structures with PBEsol, and then, with r²SCAN, the best at each charge that the defect held. A relaxation stops, often at its first step in the second functional, once it is predicted to gain under 4 meV more in the first or 8 meV in the second, and that gain is counted. One that runs out of steps may have up to 50 meV left. The size correction (after Kumagai and Oba) uses a static permittivity of 6.5 to 12.2 by axis. Of three sites it is on the one that is lowest at a charge of +1, by 0.03 and 1.26 eV in PBEsol. Its other charges were started only there, and on another site its levels may differ. Of the six sites that O has, only three were calculated.", "VASP then ran HSE06 on three of the defect's structures and on the perfect cell, with the atoms held. Those are the states that were stable in r²SCAN or might become so, and the hybrid hasn't tested any other charge. The valence-band top is the perfect cell's highest level, moved by r²SCAN's step from its k-point to the true top, and the gap of 6.5 eV is HSE06's by our DFT code. The 4f electrons of Er are held in the core, so any band edge, level or trapping that they would bring is left out.", "As the Fermi level rises through the gap, the defect's charge seems to go from +1 to −1. (+1/−1) isn't settled: at a charge of 0, the study in r²SCAN, with self-interaction taken out, traps its electron, and the hybrid binds it less than that study does, and by under 0.6 eV if at all, on a structure from that study. Whatever that state's energy, the charges +1 and −1 cross 5.28 eV above the valence-band top and 1.26 eV below the conduction-band bottom, so the donor level is at least that deep. The charge of −1 may not be stable at all, since the state at a charge of 0 may lie lower.", "Counting from the valence-band top, the study from r²SCAN's energies, in the same gap, has (+1/0) at 4.85 eV; (0/−1) unsettled at 5.56 eV. That study's energy at a charge of 0 isn't plain r²SCAN's, whose self-interaction tends to spread a carrier. The trapped electron's energy is taken from its orbital, as calculated in the same structure without that carrier. Not all of that study's levels are settled.", "At a charge of +1, it has 1 Si at 1.66 Å and 1 Er at 2.41 Å, where O had 1 Si at 1.60 Å and 1 Er at 2.20 Å. At a charge of −1, it has 1 Er at 2.20 Å, 2 K at 2.51 to 2.60 Å and 1 O at 2.58 Å, where O had 1 Si at 1.60 Å, 1 Er at 2.20 Å and 1 K at 2.65 Å (of which 1 Si is now 2.87 Å away), and lies 1.6 Å off the site.", "With self-interaction taken out, the study in r²SCAN traps an electron 1.68 eV from the conduction-band bottom, at a charge of 0. Methods can differ by half an eV or more on such a carrier, even on one structure.", "These further numbers aren't settled. A state at a charge of 0 isn't counted, since a carrier is bound less than in r²SCAN with its self-interaction taken out. If it is counted, then by HSE06's own states, at +1, 0 and −1, the metastable (+1/0) lies 0.55 eV below the conduction-band bottom.", "HSE06 often makes so wide a gap too narrow, by a few tenths of an eV or, in the widest, by over 2 eV, so levels may lie further from one edge or both than is given, and one just inside the true gap may be missed."], "on_the_method": {"known_error": "Twenty donors' levels were 0.13 eV from measured ones on average, but the eight deeper than 0.1 eV were 0.3 off and the worst 1.2."}}, "run_times": {"this_property": ["Our DFT code, r²SCAN single point (76 atoms, 8 k-points): 34 s on 4 vCPUs (AMD EPYC).", "Our DFT code, HSE06 single point (76 atoms, 6 k-points): 3.7 min on 32 vCPUs (AMD EPYC).", "Our DFT code, r²SCAN single point with band energies (76 atoms, 45 k-points, bands at 4 k-points): 25 s on 16 vCPUs (AMD EPYC).", "Our DFT code, r²SCAN DFPT Γ-point phonons, permittivity and Born charges with their ground state (76 atoms, 8 k-points): 67 min on 16 vCPUs (AMD EPYC).", "pydefect, finite-size charge corrections, 17 runs: 2 to 5 s each on 4 vCPUs, summing to 54 s.", "Its runs, timed or not, include those on the perfect crystal, and the semilocal search for the defect's structures."]}}